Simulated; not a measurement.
{"formula": "Na3La2(BO3)3", "space_group": "Amm2", "property": "large polarons", "method": {"name": "r²SCAN, by Fröhlich's model and Feynman's solution of it, from the band masses, the Born charges and the vibrations at Γ", "program": "dft", "known_error": "In our tests on six simple semiconductors and halides, the electrons' coupling lay within 20% of the value that follows from measurements in five (listed by Devreese, arXiv:cond-mat/0004497) and was half of it in CuCl (whose measured phonon we took from memory), and holes, edges of d or f bands and compounds of Pb, Bi or Po weren't tested."}, "notes": ["Masses are in electron masses, at the polar phonons' energy from each band edge, and α is the Fröhlich coupling. The model leaves out short-range forces, which can trap a carrier whatever its α.", "Here k is in the reciprocal vectors of the cell that is given.", "The remaining notes are on the crystal's structure and ground state.", "The gap in r²SCAN is typically 20 to 30% too narrow, by our tests."], "caution": "Some of these results are doubtful; see the notes after them.", "values": {"electron_frohlich_coupling": 3.22, "electron_polaron_binding_meV": 179, "electron_polaron_mass_m_e": 1.2, "hole_frohlich_coupling": null, "hole_polaron_binding_meV": null, "hole_polaron_mass_m_e": null, "mean_longitudinal_polar_phonon_meV": 53}, "structure": {"cell": {"a": 5.145, "b": 11.321, "c": 7.293}, "sites": [["Na", "2a", 0, 0, 0], ["Na", "2a", 0, 0, 0.4152], ["Na", "2b", 0.5, 0, 0.664], ["La", "4e", 0.5, 0.2128, 0.2892], ["B", "2b", 0.5, 0, 0.0614], ["B", "4d", 0, 0.215, 0.6118], ["O", "2b", 0.5, 0, 0.252], ["O", "4d", 0, 0.1744, 0.1923], ["O", "4e", 0.5, 0.1048, 0.9691], ["O", "8f", 0.233, 0.1586, 0.5774]], "relaxed_in": "r²SCAN", "starting_structure": "a calculated one from the Materials Project"}, "ground_state": {"method": "r²SCAN", "program": "dft", "energy_above_hull_meV_per_atom": 0, "magnetic_order": "none"}, "notes_on_the_results": {"notes": ["ε∞ is 3.01 and ε₀ is 12.1, and 1/ε∞ − 1/ε₀, as a mean over directions, is 0.248. The longitudinal polar modes that screen most lie between 32 and 166 meV. One mean stands for them only roughly.", "Electrons, at Γ: the conductivity mass is 0.60, and α uses ⟨√m⟩² = 0.60. Summed over the polar modes, α is 3.22, and with a mean phonon of 53 meV the length √(ħ/2mω) is 11.0 Å. The polaron is bound by 179 meV, and its mass is 1.2.", "Holes, at Γ: the conductivity mass is 4.4, and α uses ⟨√m⟩² = 5.8. Summed over the polar modes, α is 9.98, and with a mean phonon of 53 meV the length √(ħ/2mω) is 3.5 Å. The polaron is bound by 716 meV, and its mass is 790. By direction and band, the masses run from about 3.1 to 13 or more, so one mass stands for them only roughly. The polaron's binding and mass are unsure, since so strongly coupled a carrier may well trap itself and hop, which a large polaron's model doesn't describe. None of these numbers for the holes counts as a value, since in r²SCAN another valley at the zone-boundary point k = (0, 0.5, 0.5), or a flat stretch of the band, lies within 0.05 eV of their edge, and the model leaves that out.", "In this method a strain lowers the structure's energy, so it is mechanically unstable, and these values are for it undistorted."]}, "run_times": {"this_property": ["r²SCAN DFPT Γ-point phonons, permittivity and Born charges with their ground state (17 atoms, 48 k-points, further k-points of its own for the field's response): 33 s on 16 vCPUs (AMD EPYC).", "r²SCAN single point with band energies (17 atoms, 48 k-points, bands at 56 k-points): 10 s on 16 vCPUs (AMD EPYC).", "r²SCAN single point with band energies, 3 runs (17 atoms, 48 k-points, bands at 5 k-points): 10 to 13 s each on 4 vCPUs (AMD EPYC), summing to 33 s.", "Together these used 14 vCPU-minutes."]}}